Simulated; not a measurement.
{"formula": "CuMg2GaS4", "space_group": "I-42m", "property": "electric field gradients and quadrupole couplings", "method": {"name": "r²SCAN", "program": "dft", "known_error": "In our tests on 74 crystals, 83 quadrupole couplings of various elements lay typically 10% from the measured ones, and within 25% four times in five, though small ones can be far off."}, "notes": ["The gradients are for atoms at rest. Vzz is the tensor's principal value of largest size. A coupling is the size of eQVzz/h, for the isotope's tabulated quadrupole moment Q (Stone, IAEA, INDC(NDS)-0833, 2021).", "The remaining notes are on the crystal's structure and ground state.", "r²SCAN puts Cu's and Ag's filled d levels too high, so such a compound's gap is typically 0.6 to 1.1 eV too narrow, and can close."], "values": {"sites": {"Cu": {"Vzz_1e21_V_per_m2": 2.08, "asymmetry": 0.0, "Vzz_axis": "along c", "isotope": "63Cu", "quadrupole_coupling_size_MHz": 11.1, "highest_NQR_line_MHz": 5.54}, "Mg": {"Vzz_1e21_V_per_m2": -0.38, "asymmetry": 0.0, "isotope": "25Mg", "quadrupole_coupling_size_MHz": 1.85, "highest_NQR_line_MHz": 0.554}, "Ga": {"Vzz_1e21_V_per_m2": 0.67, "asymmetry": 0.0, "isotope": "69Ga", "quadrupole_coupling_size_MHz": 2.78, "highest_NQR_line_MHz": 1.39}, "S": {"Vzz_1e21_V_per_m2": 8.18, "asymmetry": 0.34, "isotope": "33S", "quadrupole_coupling_size_MHz": 13.7, "highest_NQR_line_MHz": 7.0}}}, "structure": {"cell": {"a": 5.492, "c": 10.922}, "sites": [["Cu", "2a", 0, 0, 0], ["Mg", "4d", 0, 0.5, 0.25], ["Ga", "2b", 0, 0, 0.5], ["S", "8i", 0.2464, 0.2464, 0.384]], "relaxed_in": "r²SCAN", "starting_structure": "a calculated one, made by putting other elements into a structure from the Materials Project or the Crystallography Open Database and relaxing it with the learned potential PET-OMat"}, "ground_state": {"method": "r²SCAN", "program": "dft", "energy_above_hull_meV_per_atom": 38, "magnetic_order": "none"}, "notes_on_the_results": {"notes": ["By Löwdin's projections, Cu's d orbitals hold 9.84 electrons, and dxy + dx²−y² − (dxz + dyz)/2 − dz² is +0.01, with z along the axis of Vzz. These counts move charge from anions to cations, so they compare only between sites with like neighbours, and to about 0.03 electron. A positive imbalance makes Vzz more positive, but uneven p orbitals, which aren't counted, often outweigh it."]}, "run_times": {"this_property": ["r²SCAN single point with electric field gradients (8 atoms, 245 k-points): 10 s on 4 vCPUs (Intel Xeon).", "r²SCAN single point (8 atoms, 245 k-points): 14 s on 4 vCPUs (Intel Xeon).", "Together these used 96 vCPU-seconds."]}}